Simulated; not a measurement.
{"material": "amorphous SiO₂/largely crystalline HfO₂ with an oxide layer of 75% Mg and 25% Y", "family": "dipole layers between amorphous silica and largely crystalline hafnia", "design": {"dopant": "Mg", "codopant": "Y", "share": 25}, "added_cations_1e14_per_cm2": {"Mg": 5.44, "Y": 1.81}, "method": "Learned potentials made this structure. NEP89 quenched the two films, and PET-MAD relaxed them, and then, with every mass set to 25 u, melted the middle of the stack at 5000 K, held it at 3200 K for 4.5 ps, cooled it to 1400 K in 9 ps and then to 100 K, and relaxed it. r²SCAN at 500 eV (PAW, Γ point, dipole correction) then relaxed it for up to 12 steps, towards 0.12 eV/Å. Atoms tagged 0 stayed where the potentials put them, and those tagged 2 moved as one body. The undoped stacks' and crystalline oxides' values were calculated beforehand in the DFT code, with the same PAW files. A threshold shift is the vacuum step of a blank, which is the same stack with a layer of HfO₂, less this stack's.", "check_against_measurements": "This method missed its check: for six elements, differences between mean shifts were 0.32 V off, where 0.25 was allowed and predicting no change gives 0.44. That supports a large change's direction, and not its size. The other quantities are unchecked. Measured with Y alone, in other stacks: −0.14 V for 0.1 nm of its oxide, and −0.22 V for 0.7 nm (Zheng et al., IEEE Transactions on Electron Devices, 2022).", "limits": "There is no silicon channel, gate metal or fixed charge, and the layer was put at the interface by hand. The potentials have no explicit long-range electrostatics. PET-MAD's energies favour large dipoles more than r²SCAN's do, so it probably exaggerates differences between layers. The slab's free faces can set its gap. The melt's height is fixed by an assumed volume for each oxide, which the added thickness mostly repeats.", "note": "This is one small glass. Its step scatters from glass to glass by 0.6 to 1.2 V, depending on the layer, so only the mean of many is a prediction. A state's shares are as the DFT code divides it among the atoms, and another division would give other shares.", "zero_of_the_shifts": "The blank only adds HfO₂ to HfO₂, which should shift nothing, yet its vacuum step lies 0.26 ± 0.05 V from that of the stack with no layer, for an unknown cause. So the zero of these shifts is unsure by about that much, and those from the blank were mostly more negative than the measured ones.", "threshold_shift_of_all_cells_V": {"mean": -0.3, "standard_error": 0.068, "cells": 128, "mean_from_the_stack_with_no_layer": -0.035}, "r2SCAN": {"vacuum_step_hafnia_less_silica_eV": -1.742, "slab_gap_eV": 3.589, "highest_filled_state_shares": {"Si": 0.01, "O": 0.93, "Hf": 0.0, "Mg": 0.02, "Y": 0.03}, "lowest_empty_state_shares": {"Si": 0.0, "O": 0.39, "Hf": 0.61, "Mg": 0.0, "Y": 0.0}, "threshold_shift_V": 0.198, "largest_force_left_eV_per_angstrom": 0.119, "dopants": {"Mg": {"effective_coordination_number": 4.02, "oxygen_bond_angstrom": 2.03, "share_of_its_oxygens_on_Si": 0.61, "share_of_its_oxygens_on_Hf": 0.43}, "Y": {"effective_coordination_number": 5.13, "oxygen_bond_angstrom": 2.241, "share_of_its_oxygens_on_Si": 0.64, "share_of_its_oxygens_on_Hf": 0.27}}, "Si_O_Si_bridges": 40, "oxygens_on_one_Si": 16, "O_O_bonds": 0}, "structure_from_the_learned_potentials": {"cell_angstrom": [10.5, 10.5, 28.0], "elements": "Si O Si Si Si O O O O Si O O Si O O O O O Si O O Si O O Si Si O Si O Si O O O O Si O O Si O Si O O O Si Si O Si Si Si O Si O O O Si O O O O O O O O Si O O O O O Si O O Hf O Hf O O O O O O Hf O O O Hf Hf O Hf O O Hf Hf Hf O O Hf O Hf O O Hf Hf Hf O Hf O O O Hf O O Hf Hf Hf O O O O O O Hf O O Hf O O O O O O O O O O Hf O O Hf Hf O O O O O O O O Mg Y Mg Mg O Y O Mg O O O Mg Mg", "tags": "00001001110001000001110011011001110110111000011011000011100110111100100022121212221221212222211121112112212222112212212112211122222111111211111111111111111111111", "positions_angstrom": [[8.664, 9.329, 6.22], [10.185, 8.838, 6.159], [7.684, 6.596, 6.073], [7.259, 2.282, 8.499], [9.009, 7.422, 11.173], [2.057, 10.131, 6.141], [5.978, 1.662, 7.705], [2.734, 8.043, 15.531], [6.095, 9.749, 12.563], [2.846, 2.495, 9.042], [9.453, 3.037, 5.226], [3.985, 9.291, 7.616], [4.941, 5.082, 6.246], [9.88, 10.148, 9.551], [10.035, 4.465, 7.475], [1.264, 8.725, 8.204], [8.048, 9.364, 7.74], [1.68, 3.224, 8.272], [7.469, 8.053, 8.539], [3.421, 10.063, 12.494], [3.792, 7.03, 9.34], [1.846, 10.132, 12.193], [6.226, 5.941, 5.73], [8.746, 0.332, 5.609], [4.508, 5.516, 9.341], [4.2, 7.235, 15.455], [8.416, 2.32, 7.383], [9.072, 0.769, 10.421], [3.827, 3.796, 9.496], [5.539, 1.998, 6.159], [4.389, 0.881, 5.889], [9.004, 5.34, 15.756], [1.066, 5.555, 15.123], [7.728, 1.168, 9.636], [3.386, 0.126, 6.93], [2.317, 2.159, 10.555], [1.272, 6.045, 12.493], [2.026, 5.938, 6.093], [10.443, 7.821, 10.487], [4.848, 10.21, 11.674], [7.079, 3.671, 9.197], [6.88, 1.986, 5.236], [7.811, 8.13, 5.471], [4.512, 8.522, 8.917], [0.859, 4.606, 8.389], [10.118, 2.057, 10.451], [0.912, 2.244, 11.381], [1.22, 8.806, 6.583], [0.356, 5.226, 11.489], [5.484, 5.385, 10.605], [9.922, 4.499, 5.846], [8.8, 5.603, 5.451], [1.813, 5.718, 7.694], [5.887, 7.891, 8.398], [10.209, 6.354, 15.585], [0.66, 3.687, 12.169], [5.144, 1.276, 11.451], [4.932, 5.23, 7.849], [3.539, 5.602, 5.628], [1.718, 9.743, 10.606], [8.741, 0.383, 11.952], [0.9, 5.006, 5.33], [4.667, 9.435, 10.226], [0.592, 9.088, 9.656], [7.884, 7.781, 10.067], [9.237, 5.734, 11.379], [4.967, 3.49, 5.935], [1.839, 7.519, 5.84], [5.214, 7.627, 16.712], [8.409, 1.913, 5.812], [7.998, 6.759, 7.687], [3.024, 1.074, 8.174], [6.172, 5.151, 21.248], [7.284, 3.402, 20.958], [4.802, 0.003, 18.643], [10.006, 10.399, 20.76], [1.168, 1.12, 12.504], [7.615, 1.652, 22.772], [10.174, 7.703, 14.741], [4.806, 1.649, 22.724], [10.004, 3.394, 20.756], [3.508, 10.399, 22.347], [0.684, 8.576, 19.106], [2.036, 10.398, 20.955], [7.286, 10.404, 20.958], [1.893, 8.47, 17.403], [0.921, 1.648, 21.237], [3.036, 4.041, 18.455], [0.922, 8.649, 21.24], [2.364, 8.65, 22.77], [2.363, 1.651, 22.763], [8.76, 3.399, 22.345], [0.922, 5.148, 21.238], [9.825, 3.527, 18.647], [7.612, 8.814, 15.183], [2.727, 3.337, 15.899], [6.173, 8.653, 21.246], [3.665, 5.692, 15.815], [9.499, 6.848, 18.741], [8.205, 3.07, 17.333], [4.756, 10.402, 20.764], [4.657, 7.04, 18.6], [1.94, 4.946, 17.122], [8.76, 10.401, 22.347], [7.617, 5.15, 22.774], [4.536, 3.985, 15.197], [10.058, 1.65, 22.716], [4.807, 5.15, 22.723], [2.035, 6.899, 20.956], [6.17, 1.652, 21.247], [1.039, 10.323, 17.149], [3.528, 1.463, 18.267], [3.509, 6.898, 22.348], [3.506, 3.399, 22.347], [10.062, 10.308, 18.561], [10.003, 6.898, 20.756], [4.806, 8.648, 22.72], [6.221, 5.017, 15.401], [2.363, 5.149, 22.769], [8.57, 0.198, 17.201], [8.709, 8.749, 18.707], [8.762, 6.899, 22.348], [7.616, 8.655, 22.774], [0.34, 1.662, 19.071], [4.743, 3.186, 18.585], [3.464, 9.014, 18.441], [4.755, 6.899, 20.763], [10.058, 5.147, 22.713], [4.755, 3.399, 20.765], [2.035, 3.401, 20.952], [10.058, 8.644, 22.716], [0.269, 6.879, 17.09], [8.526, 5.083, 18.876], [7.785, 6.913, 17.434], [6.016, 1.636, 19.186], [7.212, 1.51, 16.408], [0.573, 5.178, 19.081], [7.284, 6.902, 20.963], [7.411, 4.993, 16.938], [7.274, 8.841, 17.133], [5.957, 8.634, 19.077], [7.612, 1.227, 14.559], [5.656, 5.178, 18.671], [2.786, 6.669, 18.05], [0.542, 3.453, 17.126], [5.527, 2.835, 16.678], [3.728, 3.88, 13.38], [6.839, 3.308, 12.196], [7.404, 4.562, 10.828], [9.22, 9.594, 13.863], [1.834, 1.908, 17.363], [6.528, 8.19, 13.601], [0.712, 4.996, 9.935], [4.833, 3.382, 11.58], [8.456, 7.99, 12.556], [1.476, 7.502, 13.89], [4.863, 7.375, 14.043], [0.945, 9.201, 13.121], [5.93, 10.452, 16.972], [7.032, 1.341, 12.611], [1.854, 4.369, 13.793]]}, "structure_after_r2SCAN": {"cell_angstrom": [10.5, 10.5, 28.0], "elements": "Si O Si Si Si O O O O Si O O Si O O O O O Si O O Si O O Si Si O Si O Si O O O O Si O O Si O Si O O O Si Si O Si Si Si O Si O O O Si O O O O O O O O Si O O O O O Si O O Hf O Hf O O O O O O Hf O O O Hf Hf O Hf O O Hf Hf Hf O O Hf O Hf O O Hf Hf Hf O Hf O O O Hf O O Hf Hf Hf O O O O O O Hf O O Hf O O O O O O O O O O Hf O O Hf Hf O O O O O O O O Mg Y Mg Mg O Y O Mg O O O Mg Mg", "tags": "00001001110001000001110011011001110110111000011011000011100110111100100022121212221221212222211121112112212222112212212112211122222111111211111111111111111111111", "positions_angstrom": [[8.664, 9.329, 6.22], [10.185, 8.838, 6.159], [7.684, 6.596, 6.073], [7.259, 2.282, 8.499], [9.009, 7.39, 11.142], [2.057, 10.131, 6.141], [5.978, 1.662, 7.705], [2.689, 7.838, 15.346], [6.064, 9.668, 12.541], [2.847, 2.497, 9.028], [9.453, 3.037, 5.226], [3.985, 9.291, 7.616], [4.941, 5.082, 6.246], [9.868, 10.114, 9.479], [10.035, 4.465, 7.475], [1.264, 8.725, 8.204], [8.048, 9.364, 7.74], [1.68, 3.224, 8.272], [7.469, 8.053, 8.539], [3.395, 10.026, 12.509], [3.79, 7.028, 9.335], [1.82, 10.123, 12.205], [6.226, 5.941, 5.73], [8.746, 0.332, 5.609], [4.518, 5.525, 9.338], [4.142, 7.01, 15.244], [8.416, 2.32, 7.383], [9.081, 0.724, 10.37], [3.831, 3.792, 9.462], [5.539, 1.998, 6.159], [4.389, 0.881, 5.889], [8.913, 5.142, 15.552], [0.972, 5.335, 14.977], [7.728, 1.15, 9.616], [3.386, 0.126, 6.93], [2.322, 2.16, 10.539], [1.313, 6.003, 12.406], [2.026, 5.938, 6.093], [10.441, 7.806, 10.475], [4.816, 10.157, 11.678], [7.046, 3.642, 9.241], [6.88, 1.986, 5.236], [7.811, 8.13, 5.471], [4.512, 8.522, 8.917], [0.859, 4.606, 8.389], [10.136, 1.998, 10.409], [0.914, 2.212, 11.35], [1.22, 8.806, 6.583], [0.342, 5.188, 11.464], [5.499, 5.383, 10.595], [9.922, 4.499, 5.846], [8.8, 5.603, 5.451], [1.813, 5.718, 7.694], [5.887, 7.891, 8.398], [10.126, 6.156, 15.394], [0.61, 3.649, 12.123], [5.144, 1.208, 11.426], [4.932, 5.23, 7.849], [3.539, 5.602, 5.628], [1.679, 9.755, 10.616], [8.762, 0.294, 11.886], [0.9, 5.006, 5.33], [4.62, 9.419, 10.227], [0.586, 9.076, 9.646], [7.884, 7.764, 10.053], [9.231, 5.704, 11.362], [4.967, 3.49, 5.935], [1.839, 7.519, 5.84], [5.131, 7.385, 16.523], [8.409, 1.913, 5.812], [7.998, 6.759, 7.687], [3.024, 1.074, 8.174], [6.065, 4.874, 21.027], [7.177, 3.124, 20.737], [4.68, -0.261, 18.424], [9.898, 10.122, 20.539], [1.19, 1.128, 12.507], [7.508, 1.375, 22.551], [10.13, 7.537, 14.6], [4.699, 1.372, 22.503], [9.897, 3.117, 20.535], [3.401, 10.121, 22.126], [0.598, 8.321, 18.9], [1.929, 10.121, 20.734], [7.178, 10.126, 20.737], [1.794, 8.208, 17.199], [0.813, 1.371, 21.016], [2.969, 3.798, 18.242], [0.815, 8.372, 21.019], [2.257, 8.372, 22.548], [2.256, 1.374, 22.542], [8.653, 3.122, 22.124], [0.815, 4.87, 21.017], [9.75, 3.242, 18.422], [7.549, 8.598, 15.068], [2.65, 3.128, 15.657], [6.066, 8.376, 21.025], [3.58, 5.474, 15.58], [9.386, 6.575, 18.538], [8.14, 2.806, 17.124], [4.649, 10.124, 20.543], [4.553, 6.765, 18.386], [1.838, 4.684, 16.933], [8.652, 10.124, 22.126], [7.51, 4.873, 22.553], [4.488, 3.775, 15.009], [9.951, 1.372, 22.495], [4.699, 4.873, 22.502], [1.927, 6.622, 20.735], [6.063, 1.375, 21.026], [0.93, 10.052, 16.909], [3.439, 1.211, 18.003], [3.402, 6.621, 22.127], [3.399, 3.122, 22.126], [9.979, 10.039, 18.358], [9.896, 6.62, 20.535], [4.699, 8.371, 22.498], [6.128, 4.854, 15.222], [2.256, 4.871, 22.548], [8.473, -0.045, 17.054], [8.622, 8.484, 18.531], [8.655, 6.622, 22.127], [7.509, 8.378, 22.552], [0.25, 1.386, 18.861], [4.659, 2.927, 18.372], [3.358, 8.743, 18.24], [4.648, 6.622, 20.542], [9.951, 4.87, 22.492], [4.648, 3.122, 20.543], [1.928, 3.123, 20.73], [9.951, 8.367, 22.495], [0.16, 6.65, 16.914], [8.448, 4.804, 18.666], [7.665, 6.651, 17.273], [5.916, 1.36, 18.964], [7.133, 1.251, 16.251], [0.49, 4.899, 18.85], [7.177, 6.625, 20.742], [7.341, 4.74, 16.728], [7.171, 8.584, 16.99], [5.85, 8.373, 18.869], [7.658, 0.983, 14.436], [5.577, 4.911, 18.47], [2.688, 6.409, 17.835], [0.464, 3.163, 16.901], [5.475, 2.612, 16.473], [3.704, 3.725, 13.194], [6.87, 3.23, 12.175], [7.433, 4.548, 10.861], [9.153, 9.524, 13.836], [1.75, 1.622, 17.055], [6.49, 8.029, 13.463], [0.693, 4.989, 9.919], [4.894, 3.317, 11.462], [8.428, 7.935, 12.51], [1.43, 7.438, 13.759], [4.812, 7.194, 13.84], [0.897, 9.202, 13.121], [5.828, 10.203, 16.774], [7.044, 1.243, 12.508], [1.865, 4.219, 13.691]]}, "run_times": ["melt and quench of 2 cells with the learned potential PET-MAD, 64 runs (161 atoms): 2,203 to 5,291 s each on 4 vCPUs (AMD EPYC, Intel Xeon).", "r²SCAN relaxation, 128 runs (161 atoms): 107 to 1,640 s each on 16 vCPUs (AMD EPYC, Intel Xeon).", "HSE06 single point, 4 runs (161 atoms): 355 to 599 s each on 16 vCPUs (AMD EPYC)."]}